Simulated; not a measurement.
{"formula": "SrNiN3", "space_group": "C2/m", "property": "electric field gradients and quadrupole couplings", "method": {"name": "r²SCAN", "program": "our DFT code", "known_error": "In our tests on 74 crystals, 83 quadrupole couplings of various elements lay typically 10% from the measured ones, and within 25% four times in five, though small ones can be far off."}, "notes": ["The gradients are for atoms at rest. Vzz is the tensor's principal value of largest size. A coupling is the size of eQVzz/h, for the isotope's tabulated quadrupole moment Q (Stone, IAEA, INDC(NDS)-0833, 2021). A site's number counts its element's sites in the structure's order.", "The gradient at Ni is less sure than the known error says. In our repeats of gradients over 0.3 × 10²¹ V/m² that passed our other checks, our DFT code's and VASP's sizes differed by over a quarter at 17 of 48 sites of Ni and 12 of 44 of Ir, against 4% of all others."], "structure": {"cell": {"a": 11.387, "b": 4.079, "c": 7.509, "beta": 103.59}, "sites": [["Sr", "4i", 0.1753, 0, 0.3049], ["Ni", "4i", 0.4617, 0, 0.3515], ["N", "4i", 0.3531, 0, 0.9717], ["N", "4i", 0.375, 0, 0.5314], ["N", "4i", 0.3955, 0, 0.1268]], "relaxed_in": "r²SCAN", "starting_structure": "a calculated one from the Alexandria database"}, "values": {"sites": {"Sr": {"Vzz_1e21_V_per_m2": -4.76, "asymmetry": 0.11, "isotope": "87Sr", "quadrupole_coupling_size_MHz": 35.1, "highest_NQR_line_MHz": 5.84}, "Ni": {"Vzz_1e21_V_per_m2": 7.26, "asymmetry": 0.36, "isotope": "61Ni", "quadrupole_coupling_size_MHz": 28.4, "highest_NQR_line_MHz": 14.5}, "N1": {"Vzz_1e21_V_per_m2": 3.77, "asymmetry": 0.7, "Vzz_axis": "along b", "isotope": "14N", "quadrupole_coupling_size_MHz": 1.86, "highest_NQR_line_MHz": 1.72}, "N2": {"Vzz_1e21_V_per_m2": 5.49, "asymmetry": 0.59, "Vzz_axis": "at 44° to its shortest bond (to Ni)", "isotope": "14N", "quadrupole_coupling_size_MHz": 2.72, "highest_NQR_line_MHz": 2.43}, "N3": {"Vzz_1e21_V_per_m2": -5.39, "asymmetry": 0.54, "Vzz_axis": "towards a neighbouring N", "isotope": "14N", "quadrupole_coupling_size_MHz": 2.66, "highest_NQR_line_MHz": 2.36}}}, "ground_state": {"method": "r²SCAN", "program": "our DFT code", "energy_above_hull_meV_per_atom": 58, "magnetic_order": "none"}, "notes_on_the_results": {"notes": ["By Löwdin's projections, N1's p orbital along the axis of Vzz holds 1.14 electrons, and the two across it 1.25 each on average; N2's p orbital along the axis of Vzz holds 1.27 electrons, and the two across it 1.51 each on average; N3's p orbital along the axis of Vzz holds 1.30 electrons, and the two across it 1.19 each on average. These counts move charge from anions to cations, so they compare only between sites with like neighbours, and to about 0.03 electron. In our tests such counts followed large changes of a gradient, but not always those of about 10%.", "The remaining notes are on the crystal's structure and ground state.", "At its size, the gap in r²SCAN is typically 20 to 40% too narrow, by our tests, and can be under half the real one."]}, "run_times": {"this_property": ["Our DFT code, r²SCAN single point with electric field gradients (10 atoms, 225 k-points): 17 s on 4 vCPUs (AMD EPYC).", "Our DFT code, r²SCAN single point (10 atoms, 225 k-points): 24 s on 4 vCPUs (AMD EPYC).", "Together these used 2.7 vCPU-minutes."]}}